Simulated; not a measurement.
{"formula": "ZrCuAu", "space_group": "I4mm", "property": "optical response and colour of a metal", "method": {"name": "r²SCAN", "program": "dft", "known_error": "In our tests on 21 metals, its reflectance near 633 nm missed the measured one by 4 percentage points in the median, but by 19 to 28 in copper, TiN and AuAl₂, and in an earlier test by 38 in VN."}, "notes": ["The spectrum is that of independent particles, without local fields or spin–orbit coupling. The free electrons' damping isn't calculated, but taken as 0.1 eV. The transitions between bands are smeared by 0.1 eV, and their lifetimes, which would smooth peaks and dips, are left out.", "A reflectance is a flat surface's at normal incidence, and the colour is that of its mirror reflection in daylight. They and ε are means over polarisations. The film is free-standing and has that mean ε, and the sunlight is AM1.5G. The sphere is far smaller than the wavelength, and a value for a range is a mean over photon energy.", "r²SCAN puts the filled d bands of Cu and Au too high, so any transitions from them begin too low, in a true metal by some tenths of an eV. These are the figures of the magnetic order that is given, and can change much with that order. The plasma energy and colour can be far off if the moments are false.", "The lowest plasmon is taken as the first energy at which ε₁ rises through zero with an ε₂ under 2, or under 5 if that zero is sharp. The strongest peak of energy loss can lie far higher. Over 8 eV ε₁ often grazes zero, so the plasmon can be many eV wide, and another zero could have counted. Its energy hasn't been tested against measurement."], "caution": "The crystal's structure or ground state is in some doubt; see the notes after the results.", "values": {"unscreened_plasma_energy_of_free_electrons_eV": 2.86, "least_unscreened_plasma_energy_over_polarisations_eV": 2.33, "polarisation_of_plasmon_and_onset": "across c", "lowest_plasmon_eV": 12.01, "interband_onset_eV": null, "reflectance_percent": {"450 nm": 44, "550 nm": 54, "633 nm": 55, "650 nm": 55}, "permittivity_at_633_nm": {"ε1": 3.9, "ε2": 25}, "interband_ε2": {"0.5 eV": 31, "0.75 eV": 29, "1 eV": 33, "1.25 eV": 25, "1.5 eV": 22, "2 eV": 25, "3 eV": 11, "5 eV": 12}, "colour_CIELAB": {"L*": 78, "a*": -2, "b*": 9, "C*": 9}, "sunlight_absorbed_by_an_opaque_piece_percent": 47, "daylight_through_a_10_nm_film_percent": 21, "width_of_hyperbolic_range_eV": 0.0, "absorption_of_a_small_sphere_in_water_um2_per_um3": {"400 to 700 nm": 14, "700 to 1350 nm": 4.4}, "mean_interband_ε2_from_800_to_2500_nm": 28}, "structure": {"cell": {"a": 3.435, "c": 8.697}, "sites": [["Zr", "2a", 0, 0, 0], ["Cu", "2a", 0, 0, 0.3313], ["Au", "2a", 0, 0, 0.6784]], "relaxed_in": "r²SCAN", "starting_structure": "a calculated one from the Open Quantum Materials Database"}, "ground_state": {"method": "r²SCAN", "program": "dft", "energy_above_hull_meV_per_atom": 61, "magnetic_order": "antiferromagnetic", "kind_of_order_is_decided_in_this_method": false}, "notes_on_the_results": {"notes": ["The free electrons' plasma energy is 2.86 eV (3.1 across c and 2.3 along c). The plasmon is given for light polarised across c, where the crystal conducts best. That polarisation's ε₁ first rises through zero at 0.60 eV, but with an ε₂ of 27 that is too damped to count as a plasmon. The lowest zero that is sharp, or has little loss, is the plasmon at 12.01 eV.", "Up to 8 eV, the mean ε₂ of the transitions between bands has local peaks of 33 at 0.9 eV, 27 at 1.8 eV and 16 at 4.2 eV. For light polarised across c, the ε₂ of the transitions between bands is already over 1 at 0.3 eV, the lowest energy that is looked at, so no onset is given. A clear window, in which it stays under 1 just above the plasmon, is looked for only where the plasmon lies under 5 eV.", "At 633 nm, depending on the polarisation, it reflects 53% across c and 59% along c, a contrast of 6 points.", "Between 0.5 and 5 eV, a small sphere of it in water absorbs with its most prominent peak at 3.24 eV, where its cross-section for each volume is 23 μm² per μm³ and ε is −0.44 + 8.8i for the polarisation that absorbs most. By 5 eV that cross-section has risen further, to 45. The sphere's plasmon needs ε₁ near −3.5 and a small ε₂.", "From 2.19 eV to 3.28 eV, ε₁ is negative for one polarisation and positive for another, and that is the widest of several such stretches. But to count as hyperbolic it has to be larger in size than ε₂ in both, and no such range is 0.05 eV wide. Within that stretch it comes nearest at 2.73 eV, where ε is 3.8 + 11i across c and −4.5 + 13i along c.", "The remaining notes are on the crystal's structure and ground state.", "The magnetic order is undecided, since the lowest states are too close to rank with confidence. DFT often gives a metal weak moments that the real one lacks, so this one's may not be real."]}, "run_times": {"this_property": ["r²SCAN single point with independent-particle optics (6 atoms, 2,000 k-points, 92 bands, k·p interpolation between the k-points, spin-polarised): 84 s on 16 vCPUs (AMD EPYC)."]}}